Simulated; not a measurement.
{"material": "Pt₁₃In₉", "family": "alloyed compounds of solder joints and wire bonds", "design": {"compound": "Pt13In9", "pad_additive": "none", "pad_percent": 30, "solder_additive": "none", "solder_percent": 40}, "formula": "Pt13In9", "started_from": "a structure of the plain compound from a list of calculated crystals, which a learned potential may have relaxed", "space_group_of_that_start": "C2/m", "method": "r²SCAN, at 0 K, with the cell and atoms relaxed and without spin–orbit coupling", "check_against_measurements": {"summary": "For plain compounds the change of volume passed its check against diffraction, where differences between two missed by 1.6 percentage points (root mean square, 106 crystals), or 2.1 for those of Fe and Co (19). So did an additive's effect on it in alloys without Fe or Co, missing by 0.8 in 10 series. The heat was compared with calorimetry on 52 crystals, and on 11 additions, whose effects it missed by 3.7 kJ for each mole of atoms, against a bar of 2.5, and the energy above rivals is unchecked.", "properties": {"change of volume": {"bar": "missed, with an error in an additive's effect of 1.01 percentage points in alloys with Fe or Co, the only ones that missed, against a bar of 1 and 1.7 for predicting no change", "least_change_taken_as_resolved": "2.2 percentage points"}, "heat of reaction": {"bar": "missed, with an error in a change of 11 kJ for each mole of atoms, against a bar of 8 and 27 for predicting no change", "least_change_taken_as_resolved": "11.1 kJ/mol of atoms"}}}, "warnings": "The compound is in the lowest of the ordered structures that were tried, which isn't always the one that is known, and it may form only when hot or under pressure. Most measured compounds of Cu, Ni, Fe and Co give out more heat than is calculated, so a positive heat needn't mean that one doesn't form. The rivals are the elements and a list of binary compounds, calculated in the same way, with no solid solutions or ternary compounds. Phonons aren't tested.", "volume_change_on_forming_from_the_solid_elements_percent": -10.6, "heat_of_formation_kJ_per_mole_of_atoms": -50.95, "energy_above_its_rivals_kJ_per_mole_of_atoms": 5.33, "rivals_lowest_mixture_by_shares_of_the_atoms": {"Pt3In2": 0.966, "PtIn2": 0.034}, "largest_move_of_an_atom_on_relaxing_angstrom": 0.03, "largest_strain_of_the_cells_shape_percent": 0.2, "passes_the_test_of_stability": true, "test_of_stability": "On relaxing, no atom moves by over 0.6 Å and the cell's shape strains by at most 12%. The crystal also lies at most 5 kJ for each mole of atoms above its rivals, or, if the compound without additives already lies above its own rivals, at most 5 kJ more than that.", "volume_cubic_angstrom_per_atom": 17.686, "density_g_per_cm3": 15.234, "structure_before_relaxing": {"cell_angstrom": [[5.68, -4.493, 0.0], [5.68, 4.493, 0.0], [-5.5908, 0.0, 7.8577]], "symbols": ["In", "In", "In", "In", "In", "In", "In", "In", "In", "Pt", "Pt", "Pt", "Pt", "Pt", "Pt", "Pt", "Pt", "Pt", "Pt", "Pt", "Pt", "Pt"], "fractional_positions": [[0.29689, 0.29689, 0.8319], [0.17471, 0.7471, 0.68942], [0.82243, 0.82243, 0.88239], [0.17757, 0.17757, 0.11761], [0.5, 0.5, 0.5], [0.70311, 0.70311, 0.1681], [0.7471, 0.17471, 0.68942], [0.2529, 0.82529, 0.31058], [0.82529, 0.2529, 0.31058], [0.06266, 0.54269, 0.34032], [0.54269, 0.06266, 0.34032], [0.54616, 0.54616, 0.82359], [0.74439, 0.74439, 0.49284], [0.93734, 0.45731, 0.65968], [0.24773, 0.75227, 0.0], [0.25561, 0.25561, 0.50716], [0.45384, 0.45384, 0.17641], [0.75227, 0.24773, 0.0], [-0.0, -0.0, 0.5], [0.45731, 0.93734, 0.65968], [0.5, -0.0, 0.0], [0.0, 0.5, 0.0]]}, "structure_after_relaxing": {"cell_angstrom": [[5.6299, -4.4369, -0.0037], [5.6299, 4.4369, -0.0037], [-5.5467, 0.0, 7.7921]], "symbols": ["In", "In", "In", "In", "In", "In", "In", "In", "In", "Pt", "Pt", "Pt", "Pt", "Pt", "Pt", "Pt", "Pt", "Pt", "Pt", "Pt", "Pt", "Pt"], "fractional_positions": [[0.29785, 0.29785, 0.8342], [0.17565, 0.75089, 0.69062], [0.8204, 0.8204, 0.87927], [0.1796, 0.1796, 0.12073], [0.5, 0.5, 0.5], [0.70215, 0.70215, 0.1658], [0.75089, 0.17565, 0.69062], [0.24911, 0.82435, 0.30938], [0.82435, 0.24911, 0.30938], [0.06012, 0.5426, 0.3415], [0.5426, 0.06012, 0.3415], [0.54446, 0.54446, 0.82156], [0.74463, 0.74463, 0.49331], [0.93988, 0.4574, 0.6585], [0.246, 0.754, 0.0], [0.25537, 0.25537, 0.50669], [0.45554, 0.45554, 0.17844], [0.754, 0.246, 0.0], [0.0, 0.0, 0.5], [0.4574, 0.93988, 0.6585], [0.5, 0.0, 0.0], [0.0, 0.5, 0.0]]}, "unused_percentage": "Where the design's additive is \"none\", nothing is added, and the percentage beside it has no effect.", "run_times": ["r²SCAN relaxation of the cell, 2 runs (22 atoms): 96 to 178 s each on 16 vCPUs (AMD EPYC).", "r²SCAN bands in the DFT code (22 atoms): 37 s on 16 vCPUs (AMD EPYC)."]}